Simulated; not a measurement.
{"material": "amorphous Sb₂₈Ge₁₀Se₄₂S₂₀", "nominal_atomic_percent": {"Ge": 10.0, "S": 20.0, "Sb": 28.0, "Se": 42.0}, "how_its_cells_were_made": "A learned potential (a NEP) cooled 6 melts of about 100 atoms (starting temperature 1200 K) at 0.7 K/ps, under 0.3 GPa, and another, PET-MAD, annealed them. VASP, in r²SCAN+rVV10 without spin, then relaxed each glass's atoms and volume at 0 K. The melts were cooled under a load, which was chosen to bring six trial glasses near their measured densities. So fast a quench leaves more disorder than a real glass has, and the composition may really crystallise or unmix.", "cell": "Number 6 of 6. One cell's values scatter about the glass's.", "atoms_in_the_cell": {"Ge": 10, "S": 20, "Sb": 28, "Se": 42}, "structure": {"method": "A learned potential's quench, last relaxed in r²SCAN+rVV10 by our DFT code.", "cubic_cell_side_angstrom": 14.443, "positions_angstrom": {"Ge": [[0.95, 1.51, 10.91], [5.74, 13.96, 4.33], [14.03, 0.68, 1.95], [4.82, 7.06, 7.0], [7.89, 1.09, 10.95], [0.82, 0.41, 13.67], [11.42, 10.79, 8.85], [7.97, 7.82, 5.18], [3.02, 10.31, 6.3], [7.67, 1.26, 1.63]], "S": [[0.63, 1.47, 6.3], [4.11, 9.9, 4.39], [7.29, 10.63, 10.18], [7.26, 13.1, 5.62], [1.35, 9.29, 2.11], [11.57, 0.88, 7.13], [9.0, 6.07, 6.16], [0.91, 2.55, 12.91], [2.18, 8.11, 10.97], [5.09, 0.75, 7.92], [6.57, 0.53, 14.27], [9.69, 9.06, 4.56], [13.37, 1.48, 10.06], [10.48, 12.48, 9.94], [4.84, 3.15, 0.35], [5.63, 12.77, 2.42], [11.11, 11.43, 13.34], [0.08, 6.3, 2.9], [8.65, 3.2, 1.18], [6.99, 7.4, 3.22]], "Sb": [[2.75, 4.42, 0.39], [6.4, 10.61, 12.54], [0.25, 3.19, 7.99], [0.22, 4.11, 3.98], [9.06, 7.9, 1.77], [8.18, 8.37, 9.98], [3.09, 13.89, 7.41], [6.77, 10.55, 2.89], [6.77, 13.43, 8.21], [12.29, 3.43, 11.55], [11.1, 6.86, 5.1], [9.01, 6.06, 12.61], [8.5, 13.49, 13.75], [2.58, 5.82, 10.09], [4.34, 9.13, 10.32], [12.79, 1.61, 5.15], [13.44, 9.45, 5.93], [10.06, 2.83, 7.04], [12.66, 7.73, 13.08], [11.81, 6.16, 8.77], [12.4, 12.48, 11.48], [3.58, 3.55, 5.75], [2.31, 7.29, 3.29], [12.81, 11.09, 0.66], [4.74, 2.48, 12.4], [1.96, 8.66, 14.06], [3.22, 11.24, 2.51], [8.65, 4.13, 3.46]], "Se": [[10.35, 3.87, 9.97], [7.51, 6.48, 0.19], [0.44, 6.57, 13.85], [0.36, 10.75, 13.46], [5.17, 5.56, 5.2], [13.59, 2.99, 1.8], [9.77, 2.04, 4.54], [5.06, 6.0, 9.13], [1.65, 13.81, 11.72], [13.01, 14.42, 14.33], [3.88, 5.04, 12.32], [6.98, 3.27, 11.4], [2.62, 3.34, 3.3], [2.68, 8.11, 7.11], [10.9, 5.42, 2.96], [6.49, 8.78, 6.79], [5.77, 8.08, 12.26], [13.32, 13.86, 3.8], [9.83, 0.83, 12.32], [6.15, 1.71, 3.44], [13.25, 10.32, 10.26], [13.67, 5.45, 10.48], [3.8, 6.64, 1.22], [6.3, 13.84, 11.18], [2.43, 2.49, 9.39], [8.56, 10.41, 1.06], [4.24, 11.56, 7.9], [8.57, 0.85, 8.68], [12.01, 11.49, 6.65], [0.89, 11.29, 6.17], [1.72, 5.06, 6.68], [1.88, 0.19, 1.31], [9.35, 14.04, 1.75], [9.7, 8.52, 12.09], [13.83, 7.92, 7.97], [11.35, 5.53, 13.72], [3.96, 11.21, 11.84], [4.92, 9.85, 1.13], [3.4, 14.03, 4.81], [12.23, 4.59, 6.62], [12.15, 8.62, 1.04], [9.93, 9.09, 8.16]]}}, "density": {"method": "The volume that VASP's r²SCAN+rVV10 gave after the learned potential's quench.", "known_error": "It was about 4% under the measured density in 32 chalcogenide glasses and films.", "g_per_cm3": 4.46}, "thermal_conductivity": {"method": "Calculated by the harmonic theory of Allen and Feldman, in r²SCAN+rVV10 without spin, by our plane-wave PAW DFT code. That relaxed the cell's atoms again at its volume, to 0.003 eV/Å, and found its force constants by perturbation theory, at 300 eV and Γ. They were interpolated to 4×4×4 wavevectors, with the long-ranged forces of the Born charges. A mode's diffusivity sums its couplings to the others by the heat flux, and we gave that sum's delta function a Gaussian's standard deviation of 0.4 meV, which is four spacings of the lower half of the modes. The modes have Bose–Einstein statistics, and the structure is frozen at every temperature. Anharmonicity, the long free paths of sound waves, any electrons' heat and a film's interfaces are left out.", "known_error": "It usually reads low, and it failed its check on changes. For about 35 chalcogenide glasses and films at room temperature, it gave a median of about 0.75 of the measured value, and 0.6 to 1.15 for eight in ten. Most bulk selenides read about 0.7, as did Ge₂Sb₂Te₅, the best-measured film, while one laboratory's films and two Te-rich glasses mostly read high. It followed the changes among bulk Ge–Ga–Se glasses, but among like tellurides it did worse than assuming none. Other temperatures are unchecked, and many such glasses soften or crystallise below 600 K.", "at_300_k_w_per_m_k": 0.157, "along_x_y_and_z_at_300_k_w_per_m_k": [0.135, 0.14, 0.195], "by_temperature_w_per_m_k": {"100 K": 0.137, "150 K": 0.148, "200 K": 0.153, "250 K": 0.155, "300 K": 0.157, "400 K": 0.158, "500 K": 0.159, "600 K": 0.159}}, "dielectric_response": {"method": "Perturbation theory in r²SCAN+rVV10 by our DFT code, on one shifted k-point, with the ions' part from the harmonic modes at Γ. One soft mode can dominate that part in a cell.", "known_error": "These weren't checked against measurements, and defect levels in a quenched cell's gap can inflate them. In 99 chalcogenide cells the electronic constant was a median 6% above that of a method in VASP, and the static one 9%.", "electronic_dielectric_constant": 7.93, "static_dielectric_constant": 18.6, "mean_born_charges_e": {"Ge": 2.69, "S": -1.91, "Sb": 3.02, "Se": -1.75}}, "run_times": ["r²SCAN+rVV10 relaxation, perturbation theory with a field and Allen–Feldman sums in our DFT code (100 atoms): 1,047 s on 16 vCPUs (AMD EPYC)."]}